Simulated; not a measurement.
{"material": "amorphous Bi₆₉Te₃₁ oxide", "family": "optical oxide films and glasses", "design": {"base": "Bi", "second": "Te", "second_percent": 31, "third": null, "third_percent": 0, "fourth": null, "fourth_percent": 0}, "nominal_atomic_percent": {"Bi": 25.99, "O": 62.34, "Te": 11.68}, "method": "The learned potential PET-MAD-S 1.6 cooled 6 melts of about 100 atoms (starting temperature 3700 to 4300 K) at 80 to 95 K/ps, with its pressure corrected to DFT's, to 45% of their starting temperature, and then to 300 K in a few ps. r²SCAN+rVV10 then relaxed each glass's atoms and volume at 0 K. Springs kept the hot anions from pairing. So fast a quench leaves more disorder than a real glass has, and the composition may really crystallise or unmix. VASP then calculated the cells in r²SCAN+rVV10 at one k-point, without spin. A cell counts as relaxed if no force is over 0.15 eV/Å. A learned potential proposes how the ions follow a strain or a field, and directions in which it slides are pinned. That can leave one cell's modulus a fifth too high. The moduli are Voigt's averages, an upper bound. Neighbours are counted within 1.32 times the cation's usual distance to its three nearest anions, and their means are over the cations. The mean bond length averages each kind of bond's median. The formation energy is from the elements' crystals and molecules, whose runs had their own cutoff and k-meshes, with no correction. The electrons' responses are plain r²SCAN's. ε∞ and the Born charges are from our DFT code, by perturbation theory on a 3×3×3 mesh, and the ions' part of κ from its r²SCAN+rVV10 forces at one k-point. For the charges and the ions' part, our DFT code first relaxed each cell's atoms and volume again, in r²SCAN+rVV10. ε∞, the other values and any relaxed structure shown are of the cells as VASP had relaxed them. The spectrum is VASP's, of independent electrons on a 2×2×2 mesh, with the empty bands raised by HSE06's shift. Tauc's line is fitted where α is 30,000 to 200,000 per cm, and no gap is given where it ends well below the cells' lowest transitions. The index is at 633 nm, from our DFT code's ε∞, with that spectrum's dispersion.", "check_against_measurements": {"summary": "Against measurements on dense films and bulk glasses of oxides and oxynitrides, this method's mean error, and its root-mean-square error in a change, were: density 1% low and 5% (45 cases); Young's modulus 18% low and 21% (29 cases); index 1% high and 3% (34 cases); dielectric constant κ 3% low and 37% (76 cases); Tauc gap 13% low and 23% (31 cases, and 1 with no value). Over amorphous materials of all sorts, they were 1% high and 2% for 50 bond lengths, and 1% high and 13% for 53 coordination numbers. No formation energy or thermal conductivity was compared. Those cases had ε∞, the Born charges and the forces from VASP, so the index and κ with our DFT code's haven't been compared with measurements.", "properties": {"density": {"bar": "met", "least_change_taken_as_resolved": "12%"}, "Young's modulus": {"bar": "missed, with an error in a change of 21% (23% among films), against a bar of 11% and 64% for predicting no change", "least_change_taken_as_resolved": "26%"}, "refractive index": {"bar": "missed, with an error in a change of 4.1% among films, against a bar of 3.5% and 19% for predicting no change", "least_change_taken_as_resolved": "7%"}, "dielectric constant κ": {"bar": "missed, with an error in a change of 37% (45% among films), against a bar of 15% and 90% for predicting no change", "least_change_taken_as_resolved": "57%"}, "Tauc gap": {"bar": "missed, with an error in a change of 23%, against a bar of 9% and 39% for predicting no change", "least_change_taken_as_resolved": "26%"}, "mean bond length": {"bar": "missed, with an error in a change of 2.7% among films, against a bar of 2% and 22% for predicting no change", "least_change_taken_as_resolved": "4%"}, "mean coordination number": {"bar": "missed, with an error in a change of 13% (15% among films), against a bar of 10% and 69% for predicting no change", "least_change_taken_as_resolved": "17%"}}}, "density_g_per_cm3": {"mean": 7.534, "standard_error": 0.098, "cells": 6}, "youngs_modulus_gpa": {"mean": 40.369, "standard_error": 2.095, "cells": 6}, "refractive_index": {"mean": 2.302, "standard_error": 0.03, "cells": 4}, "static_dielectric_constant": {"mean": 28.864, "standard_error": 3.183, "cells": 4}, "tauc_gap_ev": {"mean": 3.347, "standard_error": 0.067, "cells": 4}, "mean_coordination": {"mean": 4.987, "standard_error": 0.071, "cells": 6}, "mean_bond_length_angstrom": {"mean": 2.226, "standard_error": 0.004, "cells": 6}, "formation_energy_ev_per_atom": {"mean": -1.256, "standard_error": 0.002, "cells": 6}, "reuss_lower_bound_on_youngs_modulus_gpa": 36.104, "neighbours": {"Bi": {"O": {"number": 5.538, "median_distance_angstrom": 2.322}}, "O": {"Bi": {"number": 2.31, "median_distance_angstrom": 2.322}, "Te": {"number": 0.703, "median_distance_angstrom": 1.91}}, "Te": {"O": {"number": 3.757, "median_distance_angstrom": 1.91}}}, "spectrum": {"note": "Near and below the gap it includes the defect states that so fast a quench leaves.", "photon_energy_ev": [2.3, 2.8, 3.3, 3.8, 4.3, 4.8, 5.3, 5.8, 6.3], "epsilon_2": [0.0, 0.0, 0.035, 0.546, 2.008, 3.708, 5.385, 6.411, 6.639]}, "notes_on_the_results": {"remarks": ["Cell 4's response to a field is kept, but is doubtful. Our DFT code's relaxation rearranged it, moving an atom by 1.4 Å, so the ions' part of its κ is of a different structure from its other values.", "HSE06's highest filled and lowest empty levels at Γ, which may be a defect's, lie 3.59, 3.25, 3.50, 3.46 eV apart in the cells. It puts the six levels on each side of the gap 0.74 eV further apart, on average, than r²SCAN does.", "Tauc's line is fitted to the cells' mean r²SCAN spectrum of independent electrons, raised by that much, where α is 30,000 to 200,000 cm⁻¹. α first reaches 10,000 cm⁻¹ at 3.55 eV and 100,000 cm⁻¹ at 4.10 eV.", "The cells' own indices are 2.313, 2.211, 2.339, 2.343, and those cells' mean density is 7.504 g/cm³."]}, "run_times": ["r²SCAN response to a field in our DFT code, 8 runs (98 to 101 atoms): 37 to 44 s each on one H100.", "r²SCAN+rVV10 relaxation in our DFT code, 4 runs (98 to 101 atoms): 109 to 477 s each on 8 vCPUs (AMD EPYC, Intel Xeon).", "r²SCAN+rVV10 force constants in our DFT code, along moves proposed by the learned potential PET-MAD-S 1.6, 4 runs (98 to 101 atoms): 187 to 471 s each on 8 vCPUs (AMD EPYC, Intel Xeon)."]}